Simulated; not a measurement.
{"formula": "CdCoPu2O8", "space_group": "Cmmm", "property": "orbital make-up of the electronic states", "method": {"name": "r²SCAN+U (U = 2.3 eV on Co and 1 eV on Pu), with Löwdin's projections of the states", "program": "dft", "known_error": "We haven't tested it with a U on an f shell, and without a U another choice of orbitals often changes a share by 10 to 60% of itself, and typically moves a centre by 0.1 eV, or by 0.3 for an early metal's d and 0.7 for a metal's p."}, "notes": ["The DFT code projects the states on free atoms' orbitals, made orthogonal by Löwdin's method, and our own script averages over energy, so counts and shares are approximate.", "A shell's centre is the mean energy of the middle 80% of its filled states, over all its element's atoms, and its marks are the means around their 10% and 90% points. Its count includes its share of the bonds, so a formally empty shell has one too.", "What a shell has below the lowest energy that is counted, as in the 2s bands of N, O and F, is left out, so its count can be short.", "In our tests against measurement (in arXiv:1505.05245 and arXiv:2007.11150), r²SCAN put the d states of Zn and Cd 1.6 to 3.2 eV too high.", "Energies are from the valence-band top, and states are counted down to −12 eV, or −17 for Cd 4d. A shell may have gaps between its marks, so its centre is a mean and needn't be a level. Weight in a distant band can pull a mark far out, and the centre too.", "The U lowers the filled states of the shell that it acts on and raises the empty ones, so these figures depend on its size.", "In reality the 5f states of Pu are much changed by spin–orbit coupling and by correlation, which are left out, so their figures are only a rough guide.", "The shares of the highest filled and the lowest empty state are means over any states that are degenerate with them. Those within 0.3 eV can differ, since a flatter band nearby can outweigh that state.", "The rest of the states lies in shells that aren't named, such as most elements' outer s, or in no orbital, as between the atoms. Most metals' empty p shells aren't projected on, so their neighbours' counts and shares take in part of that weight.", "The d shell of Pu is wide enough to take in part of the neighbours' states, so its weight in the filled states can be too high.", "The remaining notes are on the crystal's structure and ground state.", "In our tests on oxides, the gap in r²SCAN with a U missed measured ones by 0.5 eV on average, and was about as often too wide as too narrow.", "r²SCAN+U can choose the wrong magnetic order, or give one to a crystal that really has none."], "caution": "The crystal's structure or ground state is in some doubt; see the notes after the results.", "structure": {"cell": {"a": 6.612, "b": 6.753, "c": 6.998}, "sites": [["Cd", "2a", 0, 0, 0], ["Co", "2d", 0, 0, 0.5], ["Pu", "4l", 0, 0.5, 0.2552], ["O", "4i", 0, 0.3156, 0], ["O", "4j", 0, 0.3005, 0.5], ["O", "8o", 0.2126, 0, 0.2658]], "relaxed_in": "r²SCAN+U (U = 2.3 eV on Co and 1 eV on Pu)", "starting_structure": "a calculated one from the Alexandria database"}, "values": {"filled_shells": {"Cd 4d": {"electrons_per_atom": 9.9, "centre_eV": -6.81, "lower_mark_eV": -7.1, "upper_mark_eV": -4.7}, "Co 3d": {"electrons_per_atom": 7.1, "centre_eV": -2.84, "lower_mark_eV": -5.2, "upper_mark_eV": -0.6}, "Pu 6d": {"electrons_per_atom": 1.5, "centre_eV": -3.82, "lower_mark_eV": -5.5, "upper_mark_eV": -1.9}, "Pu 5f": {"electrons_per_atom": 4.7, "centre_eV": -2.04, "lower_mark_eV": -3.8, "upper_mark_eV": -0.5}, "O 2p": {"electrons_per_atom": 4.6, "centre_eV": -2.85, "lower_mark_eV": -5.0, "upper_mark_eV": -1.0}}, "shares_within_0.3_eV_of_the_valence_band_top_percent": {"O 2p": 41, "Pu 5f": 39, "Co 3d": 15, "Cd 4d": 2, "Pu 6d": 1, "the rest": 3}, "shares_within_0.3_eV_of_the_conduction_band_bottom_percent": {"Pu 5f": 76, "O 2p": 20, "Co 3d": 1, "Pu 6d": 1, "the rest": 3}, "shares_of_the_highest_filled_state_percent": {"Pu 5f": 41, "O 2p": 38, "Co 3d": 17, "Pu 6d": 2, "the rest": 3}, "shares_of_the_lowest_empty_state_percent": {"Pu 5f": 81, "O 2p": 14, "Co 3d": 2, "Pu 6d": 1, "the rest": 2}}, "ground_state": {"method": "r²SCAN+U", "program": "dft", "energy_above_hull_meV_per_atom": 127, "magnetic_order": "antiferromagnetic"}, "notes_on_the_results": {"notes": ["The remaining notes are on the crystal's structure and ground state.", "The ground state's moments on plutonium are the spins alone, without the orbital moments that spin–orbit coupling brings. The real moments on plutonium, and their order, may be quite different, or they may vanish.", "An order of the f orbitals strains the crystal by up to 0.8% and shifts atoms by up to 0.06 Å, which is averaged out in the structure that is given.", "The electrons with a U may settle in several states, and this is the lowest that a search found in this cell."]}, "run_times": {"this_property": ["r²SCAN+U single point with density of states (24 atoms, 5×5×5 k-mesh, 576-point k-mesh for the density of states, spin-polarised): 3.5 min on 16 vCPUs (Intel Xeon)."]}}